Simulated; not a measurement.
{"formula": "MgCrB4", "space_group": "Immm", "property": "magnetic ground state among collinear orders", "method": {"name": "r²SCAN", "program": "dft", "known_error": "On metals of V to Ni other than oxides and halides in our tests, it told rightly whether a magnet has a net moment or is an antiferromagnet in 82 of 96, made strong magnets' net moments 14% too large on average, and gave moments to 13 of 22 that have no magnetic order. Its competing phases and elements may have used any of our builds. Put on one zero, their energies agreed within 0.13 meV per atom in nine of ten, but about one magnetic run in fifty ended in another state."}, "notes": ["The moments are spins alone, and a site's is that within a sphere whose radius is about 0.4 of its atom's shortest bond.", "r²SCAN puts the magnetic metals Cr, Fe and Co too low in energy beside many of their compounds, so one that has been made can seem unstable, most of all where that element is among its competing phases.", "Plain r²SCAN's moments in the antiferromagnetic metals that we tested were about right where the measured ones are large, but 1 to 2 μB too high where those are about 2 μB or less. Plain r²SCAN also gives moments, small or large, to many metals that have no magnetic order."], "caution": "Some of these results are doubtful; see the notes after them.", "values": {"magnetic_order": "antiferromagnetic", "kind_of_order_is_decided_in_this_method": true, "net_moment_μB_per_formula_unit": 0.0, "site_moments_μB": {"Cr": [2.0, -2.0]}, "list_of_orders": [{"order": "the ground state's order (spins opposed in all of the Cr–Cr pairs at 3.01 Å, half at 4.43 Å, all at 5.20 Å and none at 6.51 Å)", "energy_meV_per_magnetic_atom": -77}, {"order": "spins opposed in all of the Cr–Cr pairs at 3.01 Å, half at 4.43 Å, all at 5.20 Å and all at 6.51 Å", "energy_meV_per_magnetic_atom": -63}, {"order": "spins opposed in all of the Cr–Cr pairs at 3.01 Å, half at 4.43 Å, none at 5.20 Å and all at 6.51 Å", "energy_meV_per_magnetic_atom": -52}, {"order": "spins opposed in none of the Cr–Cr pairs at 3.01 Å, all at 4.43 Å, none at 5.20 Å and none at 6.51 Å", "energy_meV_per_magnetic_atom": -51}, {"order": "parallel spins", "energy_meV_per_magnetic_atom": 0}]}, "structure": {"cell": {"a": 3, "b": 5.21, "c": 6.526}, "sites": [["Mg", "2a", 0, 0, 0], ["Cr", "2c", 0.5, 0.5, 0], ["B", "8l", 0, 0.337, 0.2494]], "relaxed_in": "r²SCAN", "starting_structure": "a calculated one from the Open Quantum Materials Database"}, "ground_state": {"method": "r²SCAN", "program": "dft", "energy_above_hull_meV_per_atom": 29}, "notes_on_the_results": {"notes": ["By their coarse meshes of k-points, the list's energies can be several meV off.", "The crystal lies 29 meV per atom above another structure of this formula, one from OQMD in space group Pbam.", "Spins are opposed in all of the Cr–Cr pairs at 3.00 Å. The spins form alternating (110) layers, 2.6 Å apart.", "This is the lowest state found from 15 collinear starts. The list's distances and energies, per Cr, are from rougher runs with fewer k-points, on the structure relaxed from parallel spins. With the two compared states relaxed and with the full k-points, this state lies 80 meV per Cr below parallel spins. The list leaves out further states, from −47 up.", "By our own fit to the orders' energies, the couplings compete. So a non-collinear order, which this search leaves out, is likely to be lower."]}}